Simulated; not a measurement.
{"material": "Tl(0001) on TaN(10−11) (ε-TaN structure)", "family": "metal films on conducting carbides and nitrides", "design": {"metal": "Tl(0001)", "substrate": "epsilon-TaN(10-11)"}, "interface": "Tl(0001) on TaN(10−11) (ε-TaN structure)", "metal_structure": "hcp", "model": "A clean film on a clean face, at 0 K. It is strained to a common cell with at least six of its atoms to a layer, and never to a smaller one or a multiple of that, even where the two lattices match, so it usually meets the face at many different sites. The work of adhesion is the work to part them, or twice the metal's surface energy if that is less. The contact angle follows from it by the Young–Dupré equation.", "method": "r²SCAN+rVV10 with PAW at 450 eV, in the DFT code. The learned potential PET-MAD searched for the face's reconstruction and the film's placing, and DFT relaxed the lowest that it found, with the ceramic's lower half held and the film's outer layers rigid. There is no dipole correction. Each material's crystal and surface energy, and an insulator's band edges, were calculated once beforehand, and aren't among this design's timed runs.", "check_against_measurements": {"summary": "The work of adhesion was compared with published wetting, mostly read at second hand (Samsonov 1980, Xiao 1996, Nicholas 1998, Frage 2002, and others). Nearly all is of liquid drops, whose works were divided by 0.78, the median ratio of the liquids' measured tensions to the calculated surface energies. Only six pairs on these crystals were scored, too few for a verdict. Changes between Ag, Cu, Co and Ni on TiN were 0.89 J/m² off, against 1.68 for predicting none. The one change of substrate was 2.7 J/m² off, against a single doubtful angle for Co on ZrN, so the least change is supported only for a change of metal. On TiN and TiC, Ag, Cu, Co and Sn came out 0.5 to 1.2 J/m² too high. Pairs that reacted in the laboratory or were disputed were left out, though some are allowed here, such as Co on TiC. The angle was not scored, and the height is unchecked. Those six are all on the rock salt structure. Two that were found later, Cu on Mo₂C and Ag on Ti₂SnC, were missed by 0.1 and 0.2 J/m². The second was calculated to wet fully, so its value is just twice silver's surface energy. The other structures are unchecked, as are films of Sb, Bi and compounds.", "properties": {"work of adhesion": {"bar": "missed, with an error in a change of 1.30 J/m² where at most 0.45 was allowed, on 4 independent changes where 8 were needed", "least_change_taken_as_resolved": "1.5 J/m²"}}}, "work_of_adhesion_J_per_m2": 0.94, "work_to_part_J_per_m2": 1.45, "work_to_part_before_sides_relax_J_per_m2": 1.64, "work_to_part_by_PET_MAD_J_per_m2": 0.93, "given_back_as_sides_relax_J_per_m2": {"film": 0.11, "ceramic": 0.08}, "contact_angle_degrees": 0, "metal_surface_energy_J_per_m2": 0.47, "ceramic_surface_energy_mean_of_both_faces_J_per_m2": 2.94, "first_layer_above_highest_ceramic_atom_angstrom": 2.06, "first_layer_to_nearest_ceramic_atom": {"Tl–N": {"least_angstrom": 2.56, "mean_angstrom": 2.95, "film_atoms": 8, "film_atoms_near_the_least": 3, "near_means_within_angstrom": 0.35}, "Tl–Ta": {"least_angstrom": 2.99, "mean_angstrom": 3.21, "film_atoms": 8, "film_atoms_near_the_least": 6, "near_means_within_angstrom": 0.35}}, "in_the_top_angstrom_of_a_cell_of_the_bare_face": "2 N and 2 Ta", "area_angstrom2": 83.3, "film_principal_strains": [0.0261, -0.0376], "angle_as_laid_between_film_shortest_in_plane_bond_and_face_shortest_repeat_degrees": 22.4, "k_mesh": [4, 2, 1], "crystals": ["TaN is indexed in P-62m, with a = 5.189 Å, c = 2.904 Å, as DFT relaxed it. It started from the Crystallography Open Database's entry 2106407, which PET-MAD relaxed first."], "structure_relaxed_by_PET_MAD": {"cell_angstrom": [[-3.682, -4.669, 0.0], [10.474, -9.338, 0.0], [0.0, 0.0, 30.84]], "elements": ["N", "N", "N", "Ta", "Ta", "Ta", "Ta", "Ta", "Ta", "N", "N", "N", "Ta", "Ta", "Ta", "N", "N", "N", "N", "N", "N", "Ta", "Ta", "Ta", "Ta", "Ta", "Ta", "N", "N", "N", "Ta", "Ta", "Ta", "N", "N", "N", "N", "N", "N", "Ta", "Ta", "Ta", "Ta", "Ta", "Ta", "N", "N", "N", "Ta", "Ta", "Ta", "N", "N", "N", "N", "N", "N", "Ta", "Ta", "Ta", "Ta", "Ta", "Ta", "N", "N", "N", "Ta", "Ta", "Ta", "N", "N", "N", "Tl", "Tl", "Tl", "Tl", "Tl", "Tl", "Tl", "Tl", "Tl", "Tl", "Tl", "Tl", "Tl", "Tl", "Tl", "Tl", "Tl", "Tl", "Tl", "Tl", "Tl", "Tl", "Tl", "Tl", "Tl", "Tl", "Tl", "Tl", "Tl", "Tl", "Tl", "Tl"], "positions_angstrom": [[2.119, -2.95, 5.5], [6.647, -12.288, 5.5], [4.383, -7.619, 5.5], [2.498, -7.481, 6.058], [0.234, -2.812, 6.058], [4.762, -12.15, 6.058], [-0.659, -6.09, 6.386], [7.552, -10.759, 6.386], [5.288, -6.09, 6.386], [4.543, -4.224, 6.328], [-1.403, -4.224, 6.328], [6.807, -8.893, 6.328], [2.479, -4.6, 6.712], [-3.467, -4.6, 6.712], [4.743, -9.269, 6.712], [1.165, -6.317, 7.314], [-1.099, -1.648, 7.314], [3.429, -10.986, 7.314], [3.079, -8.29, 7.854], [0.815, -3.621, 7.854], [9.025, -8.29, 7.854], [0.981, -8.174, 8.384], [-1.283, -3.505, 8.384], [6.928, -8.174, 8.384], [1.694, -2.048, 8.793], [6.222, -11.386, 8.793], [3.958, -6.717, 8.793], [-2.885, -4.896, 8.791], [5.325, -9.565, 8.791], [3.061, -4.896, 8.791], [0.986, -5.292, 9.193], [9.197, -9.962, 9.193], [3.25, -9.962, 9.193], [-0.213, -7.003, 9.752], [7.998, -11.672, 9.752], [5.734, -7.003, 9.752], [1.656, -8.968, 10.293], [-0.609, -4.302, 10.29], [7.603, -8.97, 10.289], [3.251, -4.19, 10.858], [-2.695, -4.19, 10.853], [5.517, -8.86, 10.848], [2.524, -7.416, 11.269], [0.255, -2.75, 11.27], [4.792, -12.089, 11.262], [1.656, -5.588, 11.26], [-0.607, -0.919, 11.257], [3.923, -10.263, 11.248], [-0.437, -5.977, 11.653], [7.779, -10.643, 11.657], [5.514, -5.975, 11.653], [2.039, -3.004, 12.197], [6.574, -12.338, 12.2], [4.311, -7.676, 12.192], [-2.016, -4.952, 12.757], [6.204, -9.619, 12.748], [3.933, -4.946, 12.778], [1.762, -4.896, 13.315], [9.976, -9.553, 13.31], [4.037, -9.567, 13.296], [1.181, -8.035, 13.713], [-1.099, -3.374, 13.71], [7.126, -8.05, 13.724], [0.218, -6.282, 13.683], [8.437, -10.949, 13.694], [6.184, -6.29, 13.676], [1.806, -1.988, 14.055], [6.332, -11.31, 14.061], [4.09, -6.659, 14.045], [2.962, -8.289, 14.534], [0.682, -3.608, 14.535], [8.912, -8.253, 14.55], [-3.539, -8.394, 17.046], [-2.938, -4.851, 16.34], [-1.168, -10.745, 16.57], [-0.392, -7.266, 16.739], [1.713, -13.547, 16.254], [2.039, -9.902, 16.577], [4.365, -15.558, 16.753], [4.664, -12.003, 17.032], [-1.685, -6.363, 19.692], [-4.91, -7.487, 19.899], [0.874, -8.728, 19.617], [-2.167, -9.981, 19.762], [3.353, -11.061, 19.93], [0.414, -12.437, 19.076], [6.244, -13.487, 19.457], [2.935, -14.582, 19.755], [-4.396, -9.346, 22.582], [-3.864, -5.844, 22.582], [-1.777, -11.68, 22.582], [-1.245, -8.178, 22.582], [0.841, -14.014, 22.582], [1.373, -10.513, 22.582], [3.46, -16.349, 22.582], [3.992, -12.847, 22.582], [-1.941, -6.233, 25.34], [-5.091, -7.4, 25.34], [0.678, -8.567, 25.34], [-2.473, -9.734, 25.34], [3.296, -10.902, 25.34], [0.146, -12.069, 25.34], [5.915, -13.236, 25.34], [2.764, -14.404, 25.34]]}, "structure_relaxed_by_DFT": {"cell_angstrom": [[-3.682, -4.669, 0.0], [10.474, -9.338, 0.0], [0.0, 0.0, 30.84]], "elements": ["N", "N", "N", "Ta", "Ta", "Ta", "Ta", "Ta", "Ta", "N", "N", "N", "Ta", "Ta", "Ta", "N", "N", "N", "N", "N", "N", "Ta", "Ta", "Ta", "Ta", "Ta", "Ta", "N", "N", "N", "Ta", "Ta", "Ta", "N", "N", "N", "N", "N", "N", "Ta", "Ta", "Ta", "Ta", "Ta", "Ta", "N", "N", "N", "Ta", "Ta", "Ta", "N", "N", "N", "N", "N", "N", "Ta", "Ta", "Ta", "Ta", "Ta", "Ta", "N", "N", "N", "Ta", "Ta", "Ta", "N", "N", "N", "Tl", "Tl", "Tl", "Tl", "Tl", "Tl", "Tl", "Tl", "Tl", "Tl", "Tl", "Tl", "Tl", "Tl", "Tl", "Tl", "Tl", "Tl", "Tl", "Tl", "Tl", "Tl", "Tl", "Tl", "Tl", "Tl", "Tl", "Tl", "Tl", "Tl", "Tl", "Tl"], "positions_angstrom": [[2.119, -2.95, 5.5], [6.647, -12.288, 5.5], [4.383, -7.619, 5.5], [2.498, -7.481, 6.058], [0.234, -2.812, 6.058], [4.762, -12.15, 6.058], [-0.659, -6.09, 6.386], [7.552, -10.759, 6.386], [5.288, -6.09, 6.386], [4.543, -4.224, 6.328], [-1.403, -4.224, 6.328], [6.807, -8.893, 6.328], [2.479, -4.6, 6.712], [-3.467, -4.6, 6.712], [4.743, -9.269, 6.712], [1.165, -6.317, 7.314], [-1.099, -1.648, 7.314], [3.429, -10.986, 7.314], [3.079, -8.29, 7.854], [0.815, -3.621, 7.854], [9.025, -8.29, 7.854], [0.981, -8.174, 8.384], [-1.283, -3.505, 8.384], [6.928, -8.174, 8.384], [1.694, -2.048, 8.793], [6.222, -11.386, 8.793], [3.958, -6.717, 8.793], [-2.885, -4.896, 8.791], [5.325, -9.565, 8.791], [3.061, -4.896, 8.791], [0.986, -5.292, 9.193], [9.197, -9.962, 9.193], [3.25, -9.962, 9.193], [-0.213, -7.003, 9.752], [7.998, -11.672, 9.752], [5.734, -7.003, 9.752], [1.654, -8.977, 10.282], [-0.608, -4.307, 10.278], [7.603, -8.976, 10.278], [3.251, -4.197, 10.845], [-2.694, -4.196, 10.839], [5.516, -8.865, 10.837], [2.534, -7.417, 11.244], [0.272, -2.747, 11.241], [4.805, -12.085, 11.237], [1.651, -5.586, 11.236], [-0.612, -0.916, 11.231], [3.916, -10.258, 11.228], [-0.438, -5.978, 11.644], [7.777, -10.646, 11.644], [5.509, -5.98, 11.648], [2.051, -3.025, 12.184], [6.582, -12.358, 12.181], [4.315, -7.694, 12.182], [-2.015, -4.968, 12.733], [6.205, -9.64, 12.725], [3.931, -4.971, 12.754], [1.776, -4.902, 13.296], [9.994, -9.559, 13.289], [4.051, -9.574, 13.281], [1.172, -8.053, 13.673], [-1.09, -3.39, 13.664], [7.127, -8.064, 13.673], [0.222, -6.28, 13.635], [8.449, -10.96, 13.642], [6.187, -6.294, 13.641], [1.814, -2.018, 14.048], [6.35, -11.351, 14.051], [4.09, -6.696, 14.052], [2.961, -8.322, 14.493], [0.701, -3.626, 14.508], [8.922, -8.288, 14.51], [-3.655, -8.507, 16.973], [-3.023, -4.897, 16.279], [-1.254, -10.601, 16.419], [-0.403, -7.387, 16.656], [1.728, -13.673, 16.101], [1.986, -9.876, 16.49], [4.326, -15.632, 16.721], [4.52, -12.054, 16.927], [-1.843, -6.385, 19.503], [-5.082, -7.51, 19.749], [0.762, -8.725, 19.516], [-2.277, -10.031, 19.583], [3.174, -11.069, 19.758], [0.264, -12.488, 18.668], [6.052, -13.52, 19.324], [2.735, -14.58, 19.564], [-4.366, -9.329, 22.334], [-3.834, -5.827, 22.334], [-1.747, -11.664, 22.334], [-1.215, -8.162, 22.334], [0.872, -13.998, 22.334], [1.404, -10.496, 22.334], [3.49, -16.333, 22.334], [4.022, -12.831, 22.334], [-1.911, -6.216, 25.092], [-5.061, -7.384, 25.092], [0.708, -8.551, 25.092], [-2.442, -9.718, 25.092], [3.327, -10.886, 25.092], [0.176, -12.053, 25.092], [5.945, -13.22, 25.092], [2.795, -14.387, 25.092]]}, "work_of_adhesion_is_capped": "The calculated work to part is larger than the metal's own work of cohesion, so the work of adhesion is the latter. The work to part is the interface's, and a margin of under about 0.1 J/m² doesn't settle which would break first.", "run_times": ["search of a film's placings with PET-MAD (104 atoms): 68 s on 16 vCPUs (AMD EPYC).", "r²SCAN+rVV10 relaxation of a slab, 5 runs (32 to 104 atoms): 35 to 440 s each on 16 vCPUs (AMD EPYC, Intel Xeon)."]}